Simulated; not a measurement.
{"formula": "Ba2PO3N", "space_group": "Pnma", "property": "Seebeck coefficient against doping and temperature", "of": {"carriers": "holes"}, "method": {"name": "Boltzmann equation at a constant relaxation time, on HSE06's bands with spin–orbit coupling, as our own script fitted them to its levels and r²SCAN's", "program": "The DFT code and BoltzTraP2 26.3.1", "known_error": "In our only tests with gaps over 1 eV in r²SCAN, on three oxides and TiCoSb, whose gaps reach 2.2 eV, it fell short of all 14 measured coefficients, typically by a third. Our checks add no k-points between the lines that a note describes, so a value can occasionally be off by several times what they show, above all where many bands cross near an edge, as in a supercell."}, "notes": ["Each mass is that of one parabolic band with as many holes and the same conductivity or Seebeck coefficient.", "The values without an axis are for grains of all orientations side by side.", "While one sign of carrier conducts, the coefficient depends on how the relaxation time changes with energy, and not on its length. The second set of values has scattering in proportion to the density of states, which in doped crystals missed measurements by more, nearly always falling short, and sometimes had the wrong sign.", "Doping only moves the Fermi level in the static crystal's bands, which is crude at 10²¹ per cm³. Phonon drag and polarons are left out, and whether the crystal can be so doped or so heated isn't calculated.", "The remaining notes are on the crystal's structure and ground state.", "The gap in r²SCAN is typically 20 to 30% too narrow, by our tests."], "caution": "Some of these results are doubtful; see the notes after them.", "structure": {"cell": {"a": 7.567, "b": 5.771, "c": 10.287}, "sites": [["Ba", "4c", -0.0025, 0.25, 0.1956], ["Ba", "4c", 0.3413, 0.25, 0.9147], ["P", "4c", 0.2704, 0.25, 0.5778], ["O", "4c", 0.4785, 0.25, 0.5825], ["O", "8d", 0.2107, 0.0323, 0.6601], ["N", "4c", 0.1835, 0.25, 0.438]], "relaxed_in": "r²SCAN", "starting_structure": "a calculated one from the Open Quantum Materials Database"}, "values": {"net_doping_per_cm3": [1e+18, 1e+19, 1e+20, 1e+21], "seebeck_coefficient_microvolt_per_K": {"300 K": [638, 440, 247, 85], "600 K": [721, 523, 326, 140], "900 K": [767, 569, 371, 179]}, "seebeck_coefficient_with_scattering_by_density_of_states_microvolt_per_K": {"300 K": [588, 391, 199, 57], "600 K": [674, 476, 280, 100], "900 K": [719, 521, 324, 133]}, "seebeck_coefficient_by_axis_microvolt_per_K": {"a": {"300 K": [651, 453, 259, 86], "600 K": [751, 553, 356, 182], "900 K": [819, 621, 424, 238]}, "b": {"300 K": [638, 440, 246, 85], "600 K": [720, 522, 325, 137], "900 K": [763, 564, 366, 173]}, "c": {"300 K": [632, 434, 239, 77], "600 K": [714, 515, 318, 135], "900 K": [764, 565, 368, 179]}}, "conductivity_over_relaxation_time_1e18_per_ohm_m_s": {"300 K": [0.02, 0.2, 2.0, 18], "600 K": [0.017, 0.17, 1.7, 16], "900 K": [0.015, 0.15, 1.5, 14]}, "conductivity_over_relaxation_time_by_axis_1e18_per_ohm_m_s": {"a": {"300 K": [0.0033, 0.033, 0.33, 3.3], "600 K": [0.0033, 0.033, 0.33, 3.3], "900 K": [0.0035, 0.035, 0.35, 3.5]}, "b": {"300 K": [0.052, 0.52, 5.1, 46], "600 K": [0.045, 0.45, 4.5, 41], "900 K": [0.038, 0.38, 3.8, 34]}, "c": {"300 K": [0.0045, 0.045, 0.45, 3.7], "600 K": [0.0038, 0.037, 0.37, 3.2], "900 K": [0.0031, 0.031, 0.31, 2.8]}}, "fermi_level_below_the_valence_band_top_eV": {"300 K": [-0.13, -0.07, 0.0, 0.1], "600 K": [-0.31, -0.19, -0.07, 0.08], "900 K": [-0.52, -0.34, -0.16, 0.04]}, "conductivity_mass_in_electron_masses": {"300 K": [1.4, 1.4, 1.4, 1.6], "600 K": [1.6, 1.6, 1.6, 1.8], "900 K": [1.9, 1.9, 1.9, 2.1]}, "seebeck_mass_in_electron_masses": {"300 K": [3.1, 3.1, 3.1, 3.0], "600 K": [2.9, 2.9, 2.9, 2.8], "900 K": [2.8, 2.8, 2.8, 2.7]}, "highest_power_factor_over_relaxation_time_1e10_W_per_m_K2_s": {"300 K": 15, "600 K": 32, "900 K": 44}, "doping_at_that_power_factor_per_cm3": {"300 K": 4e+20, "600 K": 7e+20, "900 K": 1e+21}, "seebeck_coefficient_at_that_power_factor_microvolt_per_K": {"300 K": 140, "600 K": 166, "900 K": 179}, "gap_of_these_bands_eV": 4.94}, "ground_state": {"method": "r²SCAN", "program": "dft", "energy_above_hull_meV_per_atom": 0, "magnetic_order": "none"}, "notes_on_the_results": {"notes": ["The bands are r²SCAN's, corrected by a fit to HSE06's own levels at 36 k-points. Near the edges the fit misses a point that is left out of it by about 3 meV, on average.", "The bands have a gap of 4.94 eV, against a gap of 4.10 eV in r²SCAN with spin–orbit coupling.", "Within 0.3 eV of their top, the valence bands have maxima at Γ (one valley), at the zone-boundary point k = (0, 0, 0.5) (one valley, 0.05 eV lower), at the zone-boundary point k = (0.5, 0, 0) (one valley, 0.06 eV lower), at Γ (one valley, 0.13 eV lower) and further off at other points. Here k is in the reciprocal axes of the conventional cell. Valleys with a barrier of under 15 meV between them count as one. Where two bands cross, the interpolation can make the crossing look like a valley.", "The sums count the calculated bands' states within 1.2 eV of the band edges, with BoltzTraP2's limit on the Fermi function's argument (fd._FD_XMAX) set to 60. For the second set, our script finds the mean squared velocity at each energy in bins of 0.005 meV, on up to eight randomly shifted k-meshes.", "BoltzTraP2 interpolated the bands from 324 k-points that symmetry leaves distinct, and misses further points near the edges by about 1 meV. The crystal's lattice planes lie up to 10.3 Å apart, so each k-point near a band edge was put on a line of 12 across the zone, at right angles to those planes. As a check, the sums were repeated with lines of half as many, and with a Fourier series that is smoother from one line to the next, each time with other random shifts. That changes the given tables of Seebeck coefficients and conductivities by 2% or less, with a coefficient's size taken as at least 86 μV/K and at most 500.", "The highest power factor is sought among the dopings of 10¹⁷ to 10²¹ per cm³ that give the coefficient the carriers' own sign, and leave the Fermi level within 0.5 eV of the gap. At 900 K it is still rising at one of those limits."]}, "run_times": {"this_property": ["r²SCAN+SOC single point with band energies, 6 runs (28 atoms, 24 k-points): from 12 s (bands at 6 k-points) to 88 s (bands at 70 k-points) on 16 vCPUs, summing to 3.9 min.", "Gaussian-process model of a hybrid's correction to the bands, 3 runs: 2 s each on 4 vCPUs (Intel Xeon), summing to 6 s.", "HSE06+SOC single point with band energies, 4 runs (28 atoms, 12 k-points, light settings): from 55 s to 2.7 min (both of those: bands at 6 k-points) on 32 vCPUs, summing to 7.8 min.", "r²SCAN+SOC single point with band energies, 2 runs (28 atoms, 24 k-points): 96 s (bands at 72 k-points) and 1.8 min (bands at 73 k-points) on 16 vCPUs (Intel Xeon).", "BoltzTraP2, band interpolation and Boltzmann transport, 3 runs (28 atoms, 18 bands): from 13 s (251 irreducible k-points) to 17 s (324 irreducible k-points) on 4 vCPUs (Intel Xeon), summing to 46 s.", "BoltzTraP2, band interpolation and search for valleys (28 atoms, 18 bands, 185 irreducible k-points): 1 s on 4 vCPUs (Intel Xeon).", "Together these used 6.1 vCPU-hours."]}}